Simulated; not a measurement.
{"formula": "Sm2Te5", "space_group": "Cmcm", "property": "orbital make-up of the electronic states", "method": {"name": "r²SCAN+rVV10, with Löwdin's projections of the states", "program": "our DFT code", "known_error": "In our tests on 61 crystals, our DFT code and VASP agreed within 0.05 eV on a centre and 1 point on a share nine times in ten, but another choice of orbitals often changes a share by 10 to 60% of itself, and typically moves a centre by 0.1 eV, or by 0.3 for an early metal's d and 0.7 for a metal's p."}, "notes": ["Our DFT code projects the states on free atoms' orbitals, made orthogonal by Löwdin's method, and our own script averages over energy, so counts and shares are approximate.", "A shell's centre is the mean energy of the middle 80% of its filled states, over all its element's atoms, and its marks are the means around their 10% and 90% points. Its count includes its share of the bonds, so a formally empty shell has one too.", "Energies are from the Fermi level, and states are counted down to −17 eV. A shell may have gaps between its marks, so its centre is a mean and needn't be a level. Weight in a distant band can pull a mark far out, and the centre too.", "Densities of states are of both spins, and are converged to about 5%, except beside narrow peaks and in dips. Those at the Fermi level are averaged over about 0.1 eV, so beside a steep edge they take in its tail.", "The rest of the states lies in shells that aren't named, such as most elements' outer s, or in no orbital, as between the atoms. Most metals' empty p shells aren't projected on, so their neighbours' counts and shares take in part of that weight.", "The d shell of Sm is wide enough to take in part of the neighbours' states, so its weight in the filled states and at the Fermi level can be too high.", "These states are calculated without spin–orbit coupling, which would split Te 5p.", "The remaining notes are on the crystal's structure and ground state.", "Sm is calculated as trivalent, with its 4f electrons held in the core, so their moment and levels are left out. Its PAW file is pslibrary's, regenerated with an added f projector that was set by agreement with VASP.", "The ground state's values with spin–orbit coupling are our DFT code's without it, plus the changes that VASP finds in r²SCAN, since our DFT code can't add it with our PAW files that hold 4f electrons in the core."], "structure": {"cell": {"a": 4.41, "b": 44.126, "c": 4.364}, "sites": [["Sm", "4c", 0, 0.0989, 0.25], ["Sm", "4c", 0, 0.3069, 0.25], ["Te", "4c", 0, 0.1733, 0.25], ["Te", "4c", 0, 0.3793, 0.25], ["Te", "4c", 0, 0.5426, 0.25], ["Te", "4c", 0, 0.7501, 0.25], ["Te", "4c", 0, 0.9576, 0.25]], "relaxed_in": "r²SCAN+rVV10", "starting_structure": "a calculated one from the Materials Project"}, "values": {"filled_shells": {"Sm 5d": {"electrons_per_atom": 2.1, "centre_eV": null, "lower_mark_eV": null, "upper_mark_eV": -1.3}, "Te 5s": {"electrons_per_atom": 1.8, "centre_eV": -11.33, "lower_mark_eV": -13.0, "upper_mark_eV": -8.0}, "Te 5p": {"electrons_per_atom": 4.3, "centre_eV": -2.96, "lower_mark_eV": -5.4, "upper_mark_eV": -1.1}}, "states_at_the_fermi_level_per_eV_per_atom": 0.16, "mean_states_per_eV_per_atom_in_ranges_from_the_fermi_level": {"−1.5 to 0 eV": 0.42, "−0.3 to 0 eV": 0.17, "0 to 0.3 eV": 0.18, "0 to 1.5 eV": 0.21}, "shares_at_the_fermi_level_percent": {"Te 5p": 83, "Sm 5d": 8, "Te 5s": 6, "the rest": 4}, "states_at_the_fermi_level_per_eV_per_atom_of_its_element": {"Sm 5d": 0.044, "Te 5s": 0.013, "Te 5p": 0.19}}, "ground_state": {"method": "r²SCAN+rVV10", "program": "our DFT code", "energy_above_hull_meV_per_atom": 1, "magnetic_order_without_4f_moments": "none"}, "notes_on_the_results": {"notes": ["Part of Sm 5d lies far down, among the s bands, which pull its lower mark down to −9.6 eV, and can pull its centre too, which comes out at −3.22 eV, so neither is given as a value.", "Within 1.5 eV of the Fermi level the density of states, per eV and atom and averaged over about 0.1 eV, is highest (0.83) at the lower end of that range. Within 1.5 eV of the Fermi level it is lowest (0.16) at the Fermi level."]}, "run_times": {"this_property": ["Our DFT code, r²SCAN+rVV10 single point with density of states (14 atoms, 8×8×8 k-mesh, 15×15×15 k-mesh for the density of states): 2.9 min on 16 vCPUs (AMD EPYC)."]}}